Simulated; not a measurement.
{"property": "XPS core-level shifts at a defect", "host": "monoclinic ZrO₂", "formula": "ZrO2", "space_group": "P2_1/c", "defect": "Cl on a site of O next to a vacancy of O", "symbol": "Cl_O–v_O(+3)", "charge": 3, "series": ["Core-level shifts of Cl in monoclinic ZrO₂", "Core-level shifts of the host's atoms around a guest on a site of O next to a vacancy of O in monoclinic ZrO₂"], "method": "Every value is calculated by DFT, and not measured, in the plane-wave PAW program VASP 6.6.1. The cell has 144 sites, on a lattice from r²SCAN in our DFT code, with one mean-value k-point, a cutoff of 410 eV and the PAW files Cl_GW, O and Zr_sv. The start is the lowest state of this charge in an earlier search of many sites, shapes and spins, in r²SCAN and HSE06. Its relaxation is in the meta-GGA r²SCAN, as a closed shell. That state's bonds, charges and core levels are used to choose at most three atoms, within 5.5 Å of the defect. On that structure, r²SCAN, the screened hybrid HSE06 and the GGA PBEsol give each one's binding energy as the difference of two total energies (ΔSCF), without and with a whole core hole. Its electron leaves the cell, the valence electrons relax, and the atoms and the other core electrons are held. The hole has no spin, and there is no spin–orbit coupling. Such an energy holds a constant of the PAW file, so only its shift is given, from a reference in the same supercell. Our own code aligns each cell with the perfect one by its far atoms' core levels, and takes out the potential of a charged defect's images, as Kumagai and Oba's point charges (Phys. Rev. B 89, 195205) in the crystal's calculated static permittivity. Bader charges are from critic2, with the smooth valence density summed in the whole density's basins, so they can differ from all-electron ones. The warm-ups start from neutral atoms' density, which in a charged cell draws a harmless warning from VASP's mixer (BRMIX).", "definitions": "A positive shift is to a higher binding energy. It's that between two peaks of one sample, with one Fermi level, in the limit of few defects. A defect that moves the Fermi level also moves all the peaks together, which isn't counted. A charged defect's own potential is counted, with no screening by free carriers or by a nearby defect of the other sign. The initial-state part is from the Kohn–Sham core level in the ground state, and the screening part is the rest, which is negative where the electrons screen the hole better than at the reference. The final state is the one that an SCF with a closed shell reached, and there are no satellites, widths or intensities. Few atoms lie beside a dilute defect, so a shift doesn't show that its peak could be seen. A small v is a vacancy.", "lab_check": "This method missed its lab check, whose mark was a mean miss of 25%. On 36 shifts of a host's atom with one or two known bonds changed, r²SCAN's mean miss was 0.63 eV, or 56% of the measured shifts' mean size (59% in HSE06 and 52% in PBEsol). Of the 34 that were measured at 0.3 eV or more, it gave 33 the right sign and 1 almost no shift, but it gave the smaller shift of Si–H in silicon the wrong sign. All are lines of O, C, Si, Ge or As, so no metal's line was checked, and none was measured at a lone defect in a bulk crystal. They are of the same bond at a surface, at an interface or in a film, where its strain, screening and charge differ. Our shift was too large in 13 of the 14 where our defect was charged (mostly O–H), and too small in 15 of the 22 where it was neutral. On 6 shifts between two forms of a guest, mostly in heavily doped or implanted samples, r²SCAN's mean miss was 2.55 eV (89%), with every sign right. Most of that miss is from two shifts in SiO₂ between forms of opposite charge, which it made about 2.5 times too large.", "known_error": "In our tests in r²SCAN, a cell about twice as large moved 35 shifts at 16 charged defects by a mean 0.02 eV (1.5% of their mean size) and at most 0.08, and 12 shifts at 6 neutral ones by a mean 0.04 eV (6%) and at most 0.15, at a deep defect in silicon. A cutoff of 600 eV with harder PAW files for the light elements moved 20 shifts by a mean 0.01 eV (0.7%). Like atoms' core levels in the perfect cells differ by up to 0.04 eV, and mostly by under 0.01, so a shift of under 0.1 eV means little. Searching 61 defects again, with three times the random moves, found a lower state at 7 of their 183 stable charges (4%).", "lines": [{"line": "Cl 2p", "atom": "Cl1", "which": "the defect's own Cl", "neighbours_in_r²SCAN": "4 Zr at 2.51 to 2.86 Å and 6 O at 2.64 to 3.11 Å", "Bader_charge_in_r²SCAN_e": -0.71, "against": "the line of Cl_O(+1) in the same crystal", "shift_eV": {"r²SCAN": 0.73, "HSE06": 0.75, "PBEsol": 0.68}, "agreement_between_methods": "The three methods agree on the sign. They span 0.07 eV, or 10% of their mean size.", "parts_in_r²SCAN_eV": {"initial_state": 0.77, "screening": -0.04}, "alignment_and_images_included_in_r²SCAN_eV": 0.29, "reference_sites_in_r²SCAN": [{"neighbours": "5 Zr at 2.43 to 3.29 Å and 9 O at 2.64 to 3.04 Å", "Bader_charge_e": -0.68}]}, {"line": "Zr 3d", "atom": "Zr7", "which": "the Zr whose bonds the defect changes most, or one of several such, which is on or near a site of its own, 2.4 Å from the nearest part of the defect", "neighbours_in_r²SCAN": "5 O at 2.00 to 2.18 Å and 1 Cl at 2.51 Å", "Bader_charge_in_r²SCAN_e": 2.58, "against": "the line of Zr in the perfect crystal", "shift_eV": {"r²SCAN": 0.72, "HSE06": 0.78, "PBEsol": 0.68}, "agreement_between_methods": "The three methods agree on the sign. They span 0.10 eV, or 14% of their mean size.", "parts_in_r²SCAN_eV": {"initial_state": 0.74, "screening": -0.02}, "alignment_and_images_included_in_r²SCAN_eV": 0.5, "reference_sites_in_r²SCAN": [{"neighbours": "7 O at 2.05 to 2.27 Å", "Bader_charge_e": 2.66}]}, {"line": "O 1s", "atom": "O17", "which": "of the O at and around the defect, the one with the largest initial-state shift, which is on or near a site of its own, 3.0 Å from the nearest part of the defect", "neighbours_in_r²SCAN": "4 Zr at 2.03 to 2.33 Å", "Bader_charge_in_r²SCAN_e": -1.33, "against": "the line of O on the same kind of site in the perfect crystal", "shift_eV": {"r²SCAN": 0.95, "HSE06": 0.97, "PBEsol": 0.91}, "shift_from_the_mean_line_of_all_its_sites_eV": {"r²SCAN": 1.17, "HSE06": 1.22, "PBEsol": 1.13}, "agreement_between_methods": "The three methods agree on the sign. They span 0.06 eV, or 6% of their mean size.", "parts_in_r²SCAN_eV": {"initial_state": 0.92, "screening": 0.03}, "alignment_and_images_included_in_r²SCAN_eV": 0.48, "reference_sites_in_r²SCAN": [{"is_this_atom's": true, "share": 0.5, "neighbours": "4 Zr at 2.15 to 2.27 Å", "Bader_charge_e": -1.36, "shift_from_the_mean_eV": 0.22}, {"share": 0.5, "neighbours": "3 Zr at 2.05 to 2.16 Å", "Bader_charge_e": -1.3, "shift_from_the_mean_eV": -0.22}]}], "structure_in_r²SCAN": {"shape": "One Cl lies between the sites, with 4 Zr at 2.51 to 2.86 Å and 6 O at 2.64 to 3.11 Å. A 3-fold site of O is empty, 1.67 Å from the Cl. A 3-fold site of O is empty, 1.40 Å from the Cl. The two empty sites are 2.80 Å apart. The empty site of O is of kind 2 of 2, which has 3 Zr at 2.05 to 2.16 Å in the perfect crystal. The empty site of O is of kind 2 of 2, which has 3 Zr at 2.05 to 2.16 Å in the perfect crystal.", "largest_force_eV_per_Å": 0.03, "triplet_above_the_closed_shell_at_this_structure_and_k_point_eV": 4.09, "nearest_and_most_shifted_atoms": {"columns": "atom, x, y and z (Å from the defect's middle), Bader charge (e), and initial-state shift (eV; Cl 2p, O 1s and Zr 3d) from its own site in the perfect crystal, or for one of the defect's own atoms from its reference", "rows": ["Cl1 -0.117 0.337 -0.234 -0.71 +0.77", "Zr2 -1.607 -1.751 -1.489 +2.62 +0.81", "Zr3 1.617 1.062 -2.014 +2.63 +0.65", "O4 1.920 -0.224 2.279 -1.38 +0.89", "Zr5 0.644 1.012 3.461 +2.64 +0.53", "Zr6 -2.119 1.447 1.107 +2.61 +0.69", "Zr7 1.219 -1.549 0.736 +2.58 +0.74", "O8 -1.104 1.929 2.902 -1.31 +0.68", "O9 2.540 -0.212 -0.368 -1.36 +0.67", "O10 0.588 0.047 -3.538 -1.32 +0.67", "O11 -0.637 -2.305 0.389 -1.31 +0.87", "O12 -2.713 -0.135 -0.235 -1.34 +0.45", "O13 -0.212 -3.042 -2.204 -1.31 +0.64", "O14 -0.561 -0.559 3.977 -1.31 +0.46", "O15 -0.772 2.911 0.446 -1.29 +0.39", "O16 -0.154 2.156 -2.300 -1.29 +0.39", "O17 2.143 -2.857 -0.503 -1.33 +0.92", "O18 1.776 -2.830 2.164 -1.33 +0.84", "O19 -3.025 -2.836 -0.492 -1.33 +0.74", "O20 2.587 2.475 -3.159 -1.33 +0.78"]}, "references": {"Cl_O(+1)": "One Cl lies 0.68 Å from a 3-fold site of O, with 3 Zr at 2.43 to 2.63 Å and 9 O at 2.64 to 3.04 Å. The site of O that holds Cl is of kind 2 of 2, which has 3 Zr at 2.05 to 2.16 Å in the perfect crystal."}, "primitive_cell_Å": ["5.1534 0.0000 -0.0098", "0.0000 5.2249 0.0000", "-0.8617 0.0000 5.2606"], "supercell_matrix": [[-1, -2, -1], [1, -2, 1], [-2, 1, 1]], "nearest_image_Å": 12.5}, "run_times": ["r²SCAN relaxation in VASP, with core levels and a triplet's single point, 2 runs (143 to 144 atoms): 1,433 to 2,804 s each on 16 vCPUs (AMD EPYC).", "r²SCAN relaxation of the perfect cell in VASP, with core levels and Bader charges (144 atoms): 405 s on 16 vCPUs (AMD EPYC).", "r²SCAN single point in VASP, and its Bader charges in critic2, 3 runs (143 to 144 atoms): 215 to 341 s each on 16 vCPUs (AMD EPYC).", "r²SCAN single points without a core hole and with each, in VASP, from a semilocal warm-up, 4 runs (143 to 144 atoms): 319 to 661 s each on 16 vCPUs (AMD EPYC, Intel Xeon).", "HSE06 single point without a core hole, in VASP, from a semilocal warm-up, 3 runs (143 to 144 atoms): 642 to 1,476 s each on 16 vCPUs (AMD EPYC, Intel Xeon).", "HSE06 single point with a core hole, in VASP, from a semilocal warm-up, 7 runs (143 to 144 atoms): 1,075 to 1,559 s each on 16 vCPUs (AMD EPYC).", "PBEsol single points without a core hole and with each, in VASP, from a semilocal warm-up, 4 runs (143 to 144 atoms): 167 to 523 s each on 16 vCPUs (AMD EPYC, Intel Xeon).", "PBEsol single point without a core hole, in VASP, from a semilocal warm-up (144 atoms): 140 s on 16 vCPUs (AMD EPYC)."]}